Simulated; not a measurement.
{"formula": "NH4In(HPO3)2", "space_group": "P6_3mc", "property": "Seebeck coefficient against doping and temperature", "of": {"carriers": "electrons"}, "method": {"name": "Boltzmann equation at a constant relaxation time, on r²SCAN's bands with spin–orbit coupling and without rVV10", "program": "The DFT code and BoltzTraP2 26.3.1", "known_error": "In our only tests with gaps over 1 eV in r²SCAN, on three oxides and TiCoSb, whose gaps reach 2.2 eV, it fell short of all 14 measured coefficients, typically by a third. Our checks add no k-points between the lines that a note describes, so a value can occasionally be off by several times what they show, above all where many bands cross near an edge, as in a supercell."}, "notes": ["Each mass is that of one parabolic band with as many electrons and the same conductivity or Seebeck coefficient.", "While one sign of carrier conducts, the coefficient depends on how the relaxation time changes with energy, and not on its length. The second set of values has scattering in proportion to the density of states, which in doped crystals missed measurements by more, nearly always falling short, and sometimes had the wrong sign.", "Doping only moves the Fermi level in the static crystal's bands, which is crude at 10²¹ per cm³. Phonon drag and polarons are left out, and whether the crystal can be so doped or so heated isn't calculated.", "The remaining notes are on the crystal's structure and ground state.", "The gap in r²SCAN+rVV10 is typically 20 to 30% too narrow, by our tests."], "caution": "Some of these results are doubtful; see the notes after them.", "structure": {"cell": {"a": 5.456, "c": 13.004}, "sites": [["N", "2b", "1/3", "2/3", 0], ["H", "2a", 0, 0, 0.2439], ["H", "2b", "1/3", "2/3", 0.4384], ["H", "2b", "1/3", "2/3", 0.9214], ["H", "6c", 0.4354, 0.5646, 0.0266], ["In", "2b", "1/3", "2/3", 0.7013], ["P", "2a", 0, 0, 0.1364], ["P", "2b", "1/3", "2/3", 0.3307], ["O", "6c", 0.1542, 0.8458, 0.5996], ["O", "6c", 0.4886, 0.5114, 0.2998]], "relaxed_in": "r²SCAN+rVV10", "starting_structure": "a measured one from the Crystallography Open Database"}, "values": {"net_doping_per_cm3": [1e+18, 1e+19, 1e+20, 1e+21], "seebeck_coefficient_microvolt_per_K": {"300 K": [-462, -268, -110, -26], "600 K": [-566, -370, -188, -51], "900 K": [-624, -427, -236, -73]}, "seebeck_coefficient_with_scattering_by_density_of_states_microvolt_per_K": {"300 K": [-406, -214, -58, -20], "600 K": [-499, -303, -126, -39], "900 K": [-561, -364, -180, -55]}, "seebeck_coefficient_by_axis_microvolt_per_K": {"a": {"300 K": [-465, -272, -114, -27], "600 K": [-573, -376, -194, -52], "900 K": [-630, -433, -242, -75]}, "c": {"300 K": [-442, -247, null, null], "600 K": [-513, null, null, null], "900 K": [null, null, null, null]}}, "conductivity_over_relaxation_time_1e18_per_ohm_m_s": {"300 K": [0.039, 0.39, 3.7, 28], "600 K": [0.036, 0.36, 3.4, 28], "900 K": [0.033, 0.33, 3.2, 27]}, "conductivity_over_relaxation_time_by_axis_1e18_per_ohm_m_s": {"a": {"300 K": [0.051, 0.51, 4.9, 41], "600 K": [0.048, 0.48, 4.7, 41], "900 K": [0.046, 0.46, 4.5, 39]}, "c": {"300 K": [0.017, 0.16, null, null], "600 K": [0.011, null, null, null], "900 K": [null, null, null, null]}}, "fermi_level_above_the_conduction_band_bottom_eV": {"300 K": [-0.07, -0.01, 0.09, 0.35], "600 K": [-0.21, -0.08, 0.06, 0.35], "900 K": [-0.36, -0.18, 0.01, 0.34]}, "conductivity_mass_in_electron_masses": {"300 K": [0.72, 0.72, 0.77, 1.0], "600 K": [0.78, 0.79, 0.82, 1.0], "900 K": [0.85, 0.85, 0.87, 1.0]}, "seebeck_mass_in_electron_masses": {"300 K": [0.78, 0.79, 0.87, 0.86], "600 K": [0.88, 0.89, 0.93, 0.86], "900 K": [0.92, 0.92, 0.94, 0.84]}, "highest_power_factor_over_relaxation_time_1e10_W_per_m_K2_s": {"300 K": 4.6, "600 K": 13, "900 K": 22}, "doping_at_that_power_factor_per_cm3": {"300 K": 2e+20, "600 K": 2e+20, "900 K": 3e+20}, "seebeck_coefficient_at_that_power_factor_microvolt_per_K": {"300 K": -75, "600 K": -133, "900 K": -153}, "with_a_coefficient_of_at_least_100_microvolt_per_K": {"highest_power_factor_over_relaxation_time_1e10_W_per_m_K2_s": {"300 K": 4.5}, "doping_at_that_power_factor_per_cm3": {"300 K": 1e+20}, "seebeck_coefficient_at_that_power_factor_microvolt_per_K": {"300 K": -101}}, "gap_of_these_bands_eV": 4.97}, "ground_state": {"method": "r²SCAN+rVV10", "program": "dft", "energy_above_hull_meV_per_atom": 12, "magnetic_order": "none"}, "notes_on_the_results": {"notes": ["The bands have a gap of 4.97 eV, against a gap of 4.97 eV without spin–orbit coupling.", "The sums count the calculated bands' states within 1.2 eV of the band edges, with BoltzTraP2's limit on the Fermi function's argument (fd._FD_XMAX) set to 60. For the second set, our script finds the mean squared velocity at each energy in bins of 0.005 meV, on up to eight randomly shifted k-meshes.", "BoltzTraP2 interpolated the bands from 84 k-points that symmetry leaves distinct, and misses further points near the edges by about 1 meV. The crystal's lattice planes lie up to 13.0 Å apart, so each k-point near a band edge was put on a line of 12 across the zone, at right angles to those planes. As a check, the sums were repeated with lines of half as many, and with a Fourier series that is smoother from one line to the next, each time with other random shifts. That changes the given tables of Seebeck coefficients and conductivities by 5% or less, with a coefficient's size taken as at least 86 μV/K and at most 500. Any that it changes by over 5%, or doesn't give, is null, as is an axis's coefficient wherever its conductivity is. So is any mass or power factor that rests on one, or itself changes by over 10%, or whose best doping isn't settled.", "The values without an axis are for grains of all orientations side by side. It can conduct under 5% as well along c as it does at best, so the coefficient there is of little use.", "The highest power factor is sought among the dopings of 10¹⁷ to 10²¹ per cm³ that give the coefficient the carriers' own sign, and leave the Fermi level within 0.5 eV of the gap. At 300 K its coefficient is under 100 μV/K in size, so the carriers' own conduction of heat would leave a poor thermoelectric."]}, "run_times": {"this_property": ["r²SCAN single point, 2 runs (32 atoms): 17 s (50 k-points) and 24 s (147 k-points) on 4 vCPUs (AMD EPYC).", "r²SCAN single point with band energies (32 atoms, 50 k-points, bands at 36 k-points): 13 s on 16 vCPUs (AMD EPYC).", "r²SCAN single point with band energies (32 atoms, 50 k-points, bands at 3 k-points): 16 s on 4 vCPUs (AMD EPYC).", "r²SCAN+SOC single point with band energies, 2 runs (32 atoms, 50 k-points): 13 s (bands at 16 k-points) and 19 s (bands at 33 k-points) on 16 vCPUs (AMD EPYC).", "r²SCAN+SOC single point with band energies (32 atoms, 50 k-points, bands at 61 k-points): 62 s on 16 vCPUs (Intel Xeon).", "BoltzTraP2, band interpolation and Boltzmann transport, 3 runs (32 atoms, 22 bands): from 22 s (84 irreducible k-points) to 32 s (48 irreducible k-points) on 4 vCPUs (AMD EPYC), summing to 83 s.", "Together these used 38 vCPU-minutes."]}}